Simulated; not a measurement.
{"formula": "FeAlSi", "space_group": "I4mm", "property": "electric field gradients and quadrupole couplings", "method": {"name": "r²SCAN", "program": "dft", "known_error": "In our tests on 74 crystals, none a known magnet or with a U, 83 quadrupole couplings lay typically 10% from the measured ones, but small ones can be far off, and in four salts with nearly degenerate d orbitals Fe's Mössbauer splittings were mostly 1.6 to 3 times too large."}, "notes": ["The gradients are for atoms at rest. Vzz is the tensor's principal value of largest size. A coupling is the size of eQVzz/h, for the isotope's tabulated quadrupole moment Q (Stone, IAEA, INDC(NDS)-0833, 2021).", "The gradients are those of the magnetic state, whose order, uneven filling of the orbitals or slight distortion can give a site a gradient or an asymmetry that the structure's symmetry forbids. Where it makes a site's atoms differ, the largest is given. An NQR line leaves out the hyperfine field of that order, which would split it.", "The remaining notes are on the crystal's structure and ground state.", "r²SCAN puts the magnetic metals Cr, Fe and Co too low in energy beside many of their compounds, so one that has been made can seem unstable, most of all where that element is among its competing phases.", "r²SCAN can give a metal moments that are too large, or that the real one lacks, and can choose the wrong order."], "caution": "Some of these results are doubtful; see the notes after them.", "structure": {"cell": {"a": 3.051, "c": 7.784}, "sites": [["Fe", "2a", 0, 0, 0], ["Al", "2a", 0, 0, 0.3273], ["Si", "2a", 0, 0, 0.6426]], "relaxed_in": "r²SCAN", "starting_structure": "a calculated one from the Alexandria database"}, "values": {"sites": {"Fe": {"Vzz_1e21_V_per_m2": -1.97, "asymmetry": 0.0}, "Al": {"Vzz_1e21_V_per_m2": -1.93, "asymmetry": 0.0, "Vzz_axis": "along c (along its bonds to Fe and Si)", "isotope": "27Al", "quadrupole_coupling_size_MHz": 6.86, "highest_NQR_line_MHz": 2.06}, "Si": {"Vzz_1e21_V_per_m2": -0.69, "asymmetry": 0.0}}}, "ground_state": {"method": "r²SCAN", "program": "dft", "energy_above_hull_meV_per_atom": 39, "magnetic_order": "antiferromagnetic", "kind_of_order_is_decided_in_this_method": false}, "notes_on_the_results": {"notes": ["By Löwdin's projections, Al's p orbital along the axis of Vzz holds 0.82 electrons, and the two across it 0.74 each on average. These counts move charge from anions to cations, so they compare only between sites with like neighbours, and to about 0.03 electron. In our tests an imbalance of under 0.2 electron followed the gradient poorly.", "At Fe and Si, a coarser mesh of k-points may change the gradient by up to a quarter, or by 0.04 × 10²¹ V/m² where it is small.", "The remaining notes are on the crystal's structure and ground state.", "The magnetic order is undecided, since the lowest states are too close to rank with confidence."]}, "run_times": {"this_property": ["r²SCAN single point with electric field gradients, 2 runs (6 atoms, spin-polarised): 16 s (2,560 k-points) and 26 s (5,488 k-points) on 16 vCPUs (AMD EPYC).", "r²SCAN single point (6 atoms, 3,456 k-points, spin-polarised): 28 s on 16 vCPUs (AMD EPYC).", "Together these used 19 vCPU-minutes."]}}